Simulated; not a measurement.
{"formula": "Hg4TeS3", "space_group": "Pmn2_1", "property": "surface energy and work function", "of": {"face": "(0 1 0)", "termination": "Hg2S2, with Hg at 1.08 Å beneath it as cut"}, "method": {"name": "r²SCAN+rVV10 on a slab", "program": "dft", "known_error": "In our r²SCAN tests, work functions were 0.2 eV too low on average and up to 0.7 (37 faces of 16 crystals), and five elements' mean surface energies within 21% of measurement; compounds' are untested."}, "notes": ["The surface stress is rough: in our test on one face of a metal, it went from 0.8 to 1.9 N/m with the mesh and the thickness.", "The cut breaks 6.7 Hg–S (2.57 Å) bonds per nm², for the two new faces together.", "The slab is bare and stoichiometric. A learned potential (PET-OMat) chose its cut and starting positions, from which r²SCAN+rVV10 relaxed it, with its middle held. A reconstruction may have been missed, and no other thickness was tried.", "The values leave out spin–orbit coupling."], "caution": "Some of these results are doubtful; see the notes after them.", "structure": {"cell": {"a": 8.534, "b": 7.395, "c": 7.014}, "sites": [["Hg", "2a", 0, 0.1493, 0], ["Hg", "2a", 0, 0.8071, 0.4663], ["Hg", "4b", 0.2368, 0.656, 0.9555], ["Te", "2a", 0, 0.1641, 0.5985], ["S", "2a", 0, 0.8191, 0.0993], ["S", "4b", 0.2459, 0.3345, 0.0929]], "relaxed_in": "r²SCAN+rVV10", "starting_structure": "a calculated one from the Alexandria database", "slab": {"atoms": 32, "thickness_A": 14.8, "surface_cell": {"a": 7.01, "b": 8.53, "gamma": 90.0}}}, "values": {"surface_energy_J_per_m2": 0.32, "work_function_eV": null, "tensile_surface_stress_averaged_over_directions_N_per_m": -0.1, "outer_atoms_move_out_from_slab_middle_A": {"S": 0.14, "Hg": -0.64}}, "ground_state": {"method": "r²SCAN+rVV10", "program": "dft", "energy_above_hull_meV_per_atom": 46, "magnetic_order": "none"}, "notes_on_the_results": {"notes": ["The crystal has next to no gap, but the slab has one of 0.47 eV, and its Fermi level is taken at the middle of that. So its levels are unreliable, and aren't given as values.", "The atoms of so soft a crystal can stay where the learned potential left them, with forces under the limit, so the outer atoms' moves are unsure.", "Another cut of this face gives 0.27 J/m².", "The remaining notes are on the crystal's structure and ground state.", "The ground state's bands, in r²SCAN+rVV10, touch or overlap only slightly, and that functional can close a real gap."]}, "run_times": {"this_property": ["The learned potential PET-OMat, first guess at the structure, which DFT may not use (16 atoms): 9 s on 4 vCPUs (AMD EPYC).", "The learned potential PET-OMat, screening and relaxations of candidate slabs, 3 runs (at most 112 atoms): from 65 s (1 face) to 6.2 min (13 faces) on 16 vCPUs, summing to 8.7 min.", "r²SCAN+rVV10 relaxation in a fixed cell, 5 runs (32 atoms, cell with vacuum): from 64 s (30 k-points, 5 steps) to 2.3 min (24 k-points, 8 steps) on 16 vCPUs (AMD EPYC), summing to 8.4 min.", "r²SCAN+rVV10 single point, 8 runs: from 39 s (16 atoms, 504 k-points) to 1.9 min (32 atoms, 64 k-points, cell with vacuum) on 16 vCPUs (AMD EPYC), summing to 8.6 min.", "r²SCAN+rVV10 single point with band energies, 5 runs (32 atoms, cell with vacuum): from 84 s (56 k-points, bands at 16 k-points) to 2.5 min (64 k-points, bands at 20 k-points) on 16 vCPUs (AMD EPYC), summing to 8.9 min.", "Together these used 9.2 vCPU-hours.", "These runs were for 5 cuts of its faces together."]}}